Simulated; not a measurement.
{"formula": "CuGaSe2", "space_group": "I-42d", "property": "a first look at the mean thermal expansion and, from orthorhombic up, each axis's", "method": {"name": "quasi-harmonic phonons in a learned potential, starting from the crystal as relaxed in r²SCAN", "program": "the learned potential PET-MAD", "settings": {"potential": "PET-MAD"}, "run_in": "PET-MAD", "by_quantity": ["bulk modulus: PET-MAD, Reuss's bound at 300 K, on a structure that the potential relaxed and DFT didn't", "Grüneisen parameter: PET-MAD, quasi-harmonic to first order, on a structure that the potential relaxed and DFT didn't, at 300 K", "heat capacity: PET-MAD, quasi-harmonic to first order, at constant pressure, on a structure that the potential relaxed and DFT didn't, at 300 K", "linear thermal expansion: PET-MAD, quasi-harmonic to first order, on a structure that the potential relaxed and DFT didn't, at 300 K; a mean over directions", "mean linear thermal expansion: PET-MAD, quasi-harmonic to first order, on a structure that the potential relaxed and DFT didn't; a mean over directions"], "in_general": "The potential, not DFT, relaxes the crystal, whose phonons are calculated with it pulled and pushed. Grüneisen's relation gives the expansion, at the volume of 0 K. A potential's phonons can change erratically with strain. Which axis expands most is often wrong. The potential gives the forces and stresses. Our own scripts relax the crystal and take its compliance and force constants by finite differences, phonopy interpolates those, and the scripts sum over the modes.", "caveats": ["This first-order formula was chosen here over the full quasi-harmonic one because it matched measured expansions better, and this crystal may have been among those compared."]}, "caution": "Some of these results are doubtful; see the notes after them.", "structure": {"cell": {"a": 5.608, "c": 11.097}, "sites": [["Cu", "4a", 0, 0, 0], ["Ga", "4b", 0, 0, 0.5], ["Se", "8d", 0.2464, 0.25, 0.125]], "relaxed_in": "r²SCAN", "starting_structure": "a measured one from the Crystallography Open Database"}, "values": {"mean_linear_thermal_expansion_at_300_K_by_a_learned_potential_in_10⁻⁶/K": 9.0, "mean_linear_thermal_expansion_from_300_to_1000_K_by_a_learned_potential_in_10⁻⁶/K": 9.5, "mean_Grüneisen_parameter_at_300_K_by_a_learned_potential": 0.94, "thermal_pressure_coefficient_at_300_K_by_a_learned_potential_in_MPa/K": 1.68, "Reuss_bulk_modulus_at_300_K_by_a_learned_potential_in_GPa": "61.3 (and 63.7 at 0 K without vibrations)", "heat_capacity_at_constant_pressure_at_300_K_by_a_learned_potential_in_J/(K·mol_of_atoms)": 23.9, "thermal_expansion_along_a_at_300_K_by_a_learned_potential_in_10⁻⁶/K": 9.0, "thermal_expansion_along_b_at_300_K_by_a_learned_potential_in_10⁻⁶/K": 9.0, "thermal_expansion_along_c_at_300_K_by_a_learned_potential_in_10⁻⁶/K": 8.8}, "notes_on_the_results": {"notes": ["Thermal expansion, quasi-harmonic to first order, in the learned potential PET-MAD, which learned r²SCAN. The potential itself relaxed the crystal, to 21.87 Å³ per atom, and every value here is for that structure, which DFT didn't relax. The phonons are on a dense mesh, with the crystal pulled and pushed a little. The axes are those of its cell in I-42d, with a = 5.61 and c = 11.11 Å. The values along them are very unsure: the length of our pulls alone can part two equivalent directions by 10 × 10⁻⁶/K, as it did when hcp Zr was treated as orthorhombic. It leaves out electrons, spins, defects, melting and other changes of phase, and any anharmonicity beyond the modes' shift with strain.", "At 300 K the mean linear coefficient is 9.0 × 10⁻⁶/K: 9.0 across c and 8.8 along c. The mean coefficient is 4.8 at 100 K, 8.1 at 200 K, 9.3 at 400 K, 9.4 at 500 K, 9.6 at 700 K, 9.6 at 1000 K and 9.7 at 1300 K, and averages 9.5 from 300 to 1000 K. The modes and the stiffness are kept as at 0 K, so a real crystal's coefficient usually rises further when hot.", "At 300 K the coefficient is the mean Grüneisen parameter, 0.94, times the heat capacity, 1.79 J/(K cm³), over three times the bulk modulus, 62.6 GPa by Reuss's bound, all at the volume that zero-point motion gives at 0 K. The first two multiply to the thermal pressure coefficient, by which the pressure rises at fixed volume: 1.68 MPa/K.", "The lowest third of the modes, at 65 cm⁻¹ on average and with 41% of their kinetic energy on Se, have a Grüneisen parameter of −0.49, and add −1.6 × 10⁻⁶/K to the mean coefficient. For the middle third (157 cm⁻¹, 54% on Se) those are 1.75 and 5.6, and for the highest (221 cm⁻¹, 55% on Se) 1.64 and 5.0.", "If the cell were held, the thermal pressure would grow by 1.69 across c and 1.67 along c, in MPa/K. The compliances that turn that into strain, at the volume of 0 K, are S₁₁ + S₁₂ = 13.6, S₁₃ = −8.31 and S₃₃ = 22.0 per TPa.", "Zero-point motion changes the static crystal's volume by +0.44%, and warming to 300 K by a further +0.50%. That takes the bulk modulus from the static crystal's 63.7 GPa to 61.3. The heat capacity at 300 K is 23.7 J/(K·mol of atoms) at constant volume, and 23.9 at constant pressure."], "on_the_method": {"caveats": ["The phonons are on a dense mesh, with the crystal pulled and pushed a little. The axes are those of its cell in I-42d, with a = 5.61 and c = 11.11 Å. The values along them are very unsure: the length of our pulls alone can part two equivalent directions by 10 × 10⁻⁶/K, as it did when hcp Zr was treated as orthorhombic. It leaves out electrons, spins, defects, melting and other changes of phase, and any anharmonicity beyond the modes' shift with strain."]}}, "run_times": {"this_calculation": ["The learned potential PET-MAD, relaxation (8 atoms): 15 s on 4 vCPUs (AMD EPYC).", "The learned potential PET-MAD, relaxation, and quasi-harmonic phonons in supercells (8-atom unit cell): 3.0 min on 4 vCPUs (AMD EPYC).", "Together these used 13 vCPU-minutes."]}}